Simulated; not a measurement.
{"formula": "VAs2O7", "space_group": "P2_1", "property": "orbital make-up of the electronic states", "method": {"name": "r²SCAN+U (U = 1 eV on V), with Löwdin's projections of the states", "program": "our DFT code", "known_error": "In our tests on eleven compounds of Cr to Ni, VASP's U, which acts on other orbitals than our DFT code's, gave the d states 1 to 9 points more of the valence edge, in one made the lowest empty state another band's, and moved the d states' centre up by up to 0.4 eV and the anion's p down by up to 0.6 in the five where those were compared, while another choice of orbitals often changes a share by 10 to 60% of itself."}, "notes": ["Our DFT code projects the states on free atoms' orbitals, made orthogonal by Löwdin's method, and our own script averages over energy, so counts and shares are approximate.", "A shell's centre is the mean energy of the middle 80% of its filled states, over all its element's atoms, and its marks are the means around their 10% and 90% points. Its count includes its share of the bonds, so a formally empty shell has one too.", "What a shell has below the lowest energy that is counted, as in the 2s bands of N, O and F, is left out, so its count can be short.", "Energies are from the valence-band top, and states are counted down to −12 eV, or −17 for As 4s. A shell may have gaps between its marks, so its centre is a mean and needn't be a level. Weight in a distant band can pull a mark far out, and the centre too.", "The U lowers the filled states of the shell that it acts on and raises the empty ones, so these figures depend on its size.", "The shares of the highest filled and the lowest empty state are means over any states that are degenerate with them. Those within 0.3 eV can differ, since a flatter band nearby can outweigh that state.", "The rest of the states lies in shells that aren't named, such as most elements' outer s, or in no orbital, as between the atoms. Most metals' empty p shells aren't projected on, so their neighbours' counts and shares take in part of that weight.", "The remaining notes are on the crystal's structure and ground state.", "r²SCAN+U can choose the wrong magnetic order, or give one to a crystal that really has none.", "A U can give moments to a compound with one d electron that really has none, as it does the metal SrVO₃, and VO₂, whose ions really pair."], "caution": "The crystal's structure or ground state is in some doubt; see the notes after the results.", "structure": {"cell": {"a": 4.957, "b": 7.979, "c": 7.265, "beta": 106.88}, "sites": [["V", "2a", 0.2124, 0, 0.2274], ["As", "2a", 0.2184, 0.2722, 0.5931], ["As", "2a", 0.4031, 0.6749, 0.009], ["O", "2a", 0.1099, 0.1698, 0.386], ["O", "2a", 0.0715, 0.8218, 0.3415], ["O", "2a", 0.156, 0.5277, 0.9537], ["O", "2a", 0.2818, 0.8677, 0.0233], ["O", "2a", 0.397, 0.1206, 0.7576], ["O", "2a", 0.3817, 0.1791, 0.1317], ["O", "2a", 0.4179, 0.4414, 0.594]], "relaxed_in": "r²SCAN+U (U = 1 eV on V)", "starting_structure": "a calculated one from the Open Quantum Materials Database"}, "values": {"filled_shells": {"V 3d": {"electrons_per_atom": 2.9, "centre_eV": -3.37, "lower_mark_eV": -6.8, "upper_mark_eV": 0.0}, "As 4s": {"electrons_per_atom": 0.5, "centre_eV": -9.72, "lower_mark_eV": -10.6, "upper_mark_eV": -7.1}, "As 4p": {"electrons_per_atom": 1.2, "centre_eV": -5.79, "lower_mark_eV": -7.5, "upper_mark_eV": -3.0}, "O 2p": {"electrons_per_atom": 4.9, "centre_eV": -3.41, "lower_mark_eV": -7.0, "upper_mark_eV": -1.5}}, "shares_within_0.3_eV_of_the_valence_band_top_percent": {"V 3d": 65, "O 2p": 29, "As 4p": 1, "As 4s": 1, "the rest": 3}, "shares_within_0.3_eV_of_the_conduction_band_bottom_percent": {"V 3d": 76, "O 2p": 18, "As 4p": 2, "As 4s": 1, "the rest": 3}, "shares_of_the_highest_filled_state_percent": {"V 3d": 63, "O 2p": 32, "As 4s": 1, "As 4p": 1, "the rest": 3}, "shares_of_the_lowest_empty_state_percent": {"V 3d": 77, "O 2p": 16, "As 4p": 2, "As 4s": 2, "the rest": 3}}, "ground_state": {"method": "r²SCAN+U", "program": "our DFT code", "energy_above_hull_meV_per_atom": 7, "magnetic_order": "antiferromagnetic"}, "notes_on_the_results": {"notes": ["The remaining notes are on the crystal's structure and ground state.", "The electrons with a U may settle in several states, and this is the lowest that a search found in this cell."]}, "run_times": {"this_property": ["Our DFT code, r²SCAN+U single point with density of states (40 atoms, 48 k-points, 336-point k-mesh for the density of states, spin-polarised): 11 min on 16 vCPUs (AMD EPYC)."]}}